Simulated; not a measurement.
{"subject": "3C-SiC with Zn on 1.56% of the C sites (7.6×10²⁰ cm⁻³)", "series": ["Dopants on 1.56% of the C sites of 3C-SiC (7.6×10²⁰ cm⁻³)", "Zn on C in 3C-SiC"], "host": {"name": "3C-SiC", "space_group": "F-43m", "conventional_vectors_ang": {"a": [4.357, 0.0, 0.0], "b": [0.0, 0.0, 4.357], "c": [0.0, -4.357, 0.0]}, "about": "Its lattice was relaxed beforehand in our DFT code, with r²SCAN.", "conduction_edge_at": "X", "valence_edge_at": "Γ"}, "cell": {"about": "One neutral dopant in a periodic cell with the undoped lattice, so the dopants form an ordered array, all of them substitutional, with no pairs, clusters or compensating defects. It doesn't show whether so much can be dissolved, or how much of it would be active in a real sample. In particular, one neutral dopant can't form a negative DX centre by taking another's electron.", "formula": "Si64C63Zn", "nearest_dopants_apart_ang": 12.3, "vectors_ang": [[0.0, 8.713, 8.713], [8.713, 0.0, 8.713], [8.713, 8.713, 0.0]]}, "structure": {"method": "r²SCAN in VASP 6.6.1 (our patched build), on a k-mesh of 3×3×3, through Γ, with our own optimiser. PBEsol first relaxed 6 starts with no symmetry in a cell of 64 atoms: the dopant on its site, with its neighbours moved out or in, with a bond broken in either of two ways, and shaken. r²SCAN then relaxed the lowest few there, each with the symmetry that it nearly had, and the best once more with no symmetry and a bond stretched. The lowest, and up to three others that might be lower at this concentration, were then relaxed in this cell. A form with less symmetry is taken only if it's lower by about 0.03 eV. In r²SCAN, a dopant whose valence differs from the replaced atom's began with a moment, and unless one is given lost it, or was lower without it. A hybrid's own relaxation, which wasn't run, might trap a carrier that this leaves free.", "site": "C site, beside 4 Si", "point_group": "-43m", "keeps_the_site's_symmetry": true, "dopant's_move_ang": 0.0, "bonds_ang": ["Si 2.154", "Si 2.154", "Si 2.154", "Si 2.154"], "moment_bohr_magnetons": 2.03, "the_replaced_atom's_bonds_ang": ["Si 1.887", "Si 1.887", "Si 1.887", "Si 1.887"], "atoms_near_the_dopant_ang": ["Zn 0.000 0.000 0.000", "Si -1.244 1.244 1.244", "Si -1.244 -1.244 -1.244", "Si 1.244 1.244 -1.244", "Si 1.244 -1.244 1.244", "C 2.227 2.227 0.005", "C -2.227 -2.227 0.005", "C 2.227 0.005 2.227", "C -0.005 -2.227 2.227", "C -2.227 0.005 -2.227", "C -0.005 2.227 -2.227", "C 0.005 2.227 2.227", "C -2.227 -0.005 2.227", "C -2.227 2.227 -0.005", "C 0.005 -2.227 -2.227", "C 2.227 -0.005 -2.227", "C 2.227 -2.227 -0.005", "Si 1.090 3.274 1.090", "Si -3.274 -1.090 1.090", "Si 1.090 1.090 3.274", "Si -1.090 -1.090 3.274", "Si -3.274 1.090 -1.090", "Si -1.090 3.274 -1.090", "Si 1.090 -1.090 -3.274", "Si 1.090 -3.274 -1.090", "Si 3.274 -1.090 -1.090", "Si 3.274 1.090 1.090", "Si -1.090 -3.274 1.090", "Si -1.090 1.090 -3.274"]}, "lattice_strain": {"method": "r²SCAN in VASP 6.6.1 (our patched build): the doped cell's stress, less the undoped cell's and corrected for the plane waves' cutoff and the forces left on its atoms, over the host's stiffness. This is the strain that would free the cell, to first order, averaged over the dopant's orientations. It includes the free carriers' own effect. The bands below are at the undoped lattice, and the gap's further change is the undoped host's under this strain, in r²SCAN.", "known_error": "Against measured lattices, for 17 dopants in Si, Ge, diamond, GaAs, GaSb and two oxides, the median error in the strain over the dopants' density was 0.25 Å³, or 9%, with every sign right, which passed our check. In those oxides, Nb's in SrTiO₃ was 1% too large, and Sn's in In₂O₃ 37% too small. It has no layered host.", "mean_linear_strain_percent": 0.381, "linear_strain_over_the_dopants'_density_ang3": 5.04, "gap's_further_change_eV": 0.007}, "bands": {"method": "Each method is a self-consistent run in VASP 6.6.1 (our patched build) on the structure above, with a Gaussian smearing of 0.08 eV and no spin–orbit coupling. Our own script unfolds its orbitals by projecting them on the host's Bloch states. A doped cell's band edge is where most of the weight of the host's edge state has gone, so the dopant's own states may lie in the gap beyond it. Where the dopant splits degenerate states, an edge or valley is the mean of those that fold onto one k-point of the cell. Changes are from the same cell with no dopant, and an edge's own shift is against the mean potential at the cores of the host's atoms beyond the dopant's neighbours. A share on an atom is that of the weight within all the atoms' spheres. Carriers count as free where over half of their orbital (or 35%, if that gives a whole number of them) lies on the host's few states nearest the edge, or nearly all on its nearest dozen, and the edge itself holds some. Two filled orbitals that share one such state evenly count as one. The plane waves reach 430 eV, with the PAW files C_GW, Si_GW and Zn_GW. The array folds host states near the valence edge onto each other, and the dopant's self-consistent potential mixes them. The scattering potential is the root-mean-square matrix element between those that first become nearly level, about 0.14 eV from the edge and 0.62 Å⁻¹ apart, times the cell's volume. Where a second band is nearly level at the same wavevector, the mean includes the element with it too, which may be zero by symmetry. In the Born approximation the rate of scattering between them goes as its square. It isn't a mobility, and says nothing of scattering between other states. It's left out where the dopant mixes them strongly with further levels. Levels are from the doped cell's valence edge, and their ranges are over the k-points that were run. The dopant's own are the states with over a quarter of their weight on it, within the energies that were looked at.", "known_error": "Which of a dopant's carriers are bound, and its own levels, weren't checked against measurements, and one dopant in a cell can't be a mixture of charge states. Mo on 6.25% of In₂O₃'s In sites has no free electrons here in HSE06, though measured Mo-doped films have 2 to 5×10²⁰ cm⁻³. In our tests on F in ZnO and Al in Si, a cutoff of 620 eV with finer grids moved the meta-GGAs' change of gap, Fermi level and mass by at most 1%. For Al in 54 atoms of Si, a finer k-mesh moved HSE06's by 3%, 1% and under 1%. The array's shape matters. For 147 dopants in two shapes of cell, scaled to one concentration, r²SCAN's change of gap differed by a median of 0.012 eV (28% of it), and for one in ten by over 0.04 eV, or more than its own size.", "r²SCAN, a meta-GGA": {"k_mesh": "6×6×6, through Γ", "spin": "It was started with a moment, and the array's moments are all parallel. An edge's level is the two spins' mean.", "outcome": "It gives no free carriers to the host's bands. The Fermi level lies in a partly filled band of the dopant's own making.", "moment_bohr_magnetons": {"cell": 2.02, "in_the_dopant's_sphere": 0.39, "in_its_neighbours'": 0.41}, "undoped_gap_eV": 1.72, "gap_change_eV": 0.141, "conduction_edge": {"shift_eV": 0.042, "weight_kept_percent": 97, "on_the_dopant_percent": 1.8, "split_in_the_minority_spin_between": [{"shift_eV": -0.015, "weight_percent": 32}, {"shift_eV": 0.082, "weight_percent": 65}], "minority_spin_over_majority_eV": 0.017}, "valence_edge": {"shift_eV": -0.099, "weight_kept_percent": 86, "on_the_dopant_percent": 0.5, "split_in_the_majority_spin_between": [{"shift_eV": -0.108, "weight_percent": 86}, {"shift_eV": 1.402, "weight_percent": 10}], "minority_spin_over_majority_eV": 0.017}, "valence_band_at_the_level_that_one_hole_for_each_dopant_would_reach": {"slope_over_the_undoped_band's": 0.88, "at_each_pair_of_k_points": [0.88, 0.88, 0.88, 0.87], "with_only_the_seven_nearest_put_down_to_the_array": 0.88, "with_the_array's_own_slowing": 0.78, "weight_kept_percent": 83, "on_the_dopant_percent": 0.5, "mostly_in_its_shell": "p", "on_the_replaced_atom_when_undoped_percent": 1.1}, "scattering_potential_for_holes_eV_ang3": 23.0, "impurity_bands_in_the_gap": [{"spin": "majority", "mean_eV": 1.05, "range_eV": [0.9, 1.5], "filled_percent": 100, "on_the_dopant_percent": 28, "on_its_neighbours_percent": 29, "can_hold_electrons": 1}, {"spin": "majority", "mean_eV": 1.34, "range_eV": [1.18, 1.5], "filled_percent": 100, "on_the_dopant_percent": 27, "on_its_neighbours_percent": 27, "can_hold_electrons": 2}, {"spin": "minority", "mean_eV": 1.68, "range_eV": [1.55, 1.89], "filled_percent": 90, "on_the_dopant_percent": 27, "on_its_neighbours_percent": 29, "can_hold_electrons": 1}], "dopant's_own_levels": [{"shell": "p", "lies": "in the gap", "spin": "majority", "mean_eV": 1.24, "range_eV": [0.9, 1.5], "filled_percent": 100, "on_the_dopant_percent": 28}, {"shell": "p", "lies": "in the gap", "spin": "minority", "mean_eV": 1.8, "range_eV": [1.55, 2.07], "filled_percent": 52, "on_the_dopant_percent": 28}, {"shell": "p", "lies": "in the conduction band", "spin": "minority", "mean_eV": 2.02, "range_eV": [1.91, 2.17], "filled_percent": 1, "on_the_dopant_percent": 27}], "energies_looked_at_eV": [-1.2, 5.4]}, "TASK, a meta-GGA made for band gaps": {"k_mesh": "6×6×6, through Γ", "spin": "It was started with a moment, and the array's moments are all parallel. An edge's level is the two spins' mean.", "outcome": "It gives no free carriers to the host's bands. The Fermi level lies in a partly filled band of the dopant's own making.", "moment_bohr_magnetons": {"cell": 2.0, "in_the_dopant's_sphere": 0.4, "in_its_neighbours'": 0.43}, "undoped_gap_eV": 1.99, "gap_change_eV": 0.142, "conduction_edge": {"shift_eV": 0.039, "weight_kept_percent": 97, "on_the_dopant_percent": 1.9, "split_in_the_minority_spin_between": [{"shift_eV": -0.031, "weight_percent": 32}, {"shift_eV": 0.09, "weight_percent": 65}], "minority_spin_over_majority_eV": 0.023}, "valence_edge": {"shift_eV": -0.103, "weight_kept_percent": 86, "on_the_dopant_percent": 0.5, "split_in_the_majority_spin_between": [{"shift_eV": -0.114, "weight_percent": 86}, {"shift_eV": 1.521, "weight_percent": 10}], "minority_spin_over_majority_eV": 0.021}, "valence_band_at_the_level_that_one_hole_for_each_dopant_would_reach": {"slope_over_the_undoped_band's": 0.87, "at_each_pair_of_k_points": [0.88, 0.87, 0.88, 0.87], "with_only_the_seven_nearest_put_down_to_the_array": 0.88, "with_the_array's_own_slowing": 0.78, "weight_kept_percent": 83, "on_the_dopant_percent": 0.5, "mostly_in_its_shell": "p", "on_the_replaced_atom_when_undoped_percent": 1.1}, "scattering_potential_for_holes_eV_ang3": 24.0, "impurity_bands_in_the_gap": [{"spin": "majority", "mean_eV": 1.16, "range_eV": [1.01, 1.62], "filled_percent": 100, "on_the_dopant_percent": 29, "on_its_neighbours_percent": 29, "can_hold_electrons": 1}, {"spin": "majority", "mean_eV": 1.46, "range_eV": [1.3, 1.63], "filled_percent": 100, "on_the_dopant_percent": 28, "on_its_neighbours_percent": 27, "can_hold_electrons": 2}, {"spin": "minority", "mean_eV": 1.84, "range_eV": [1.71, 2.1], "filled_percent": 89, "on_the_dopant_percent": 28, "on_its_neighbours_percent": 29, "can_hold_electrons": 1}], "dopant's_own_levels": [{"shell": "p", "lies": "in the gap", "spin": "majority", "mean_eV": 1.35, "range_eV": [1.01, 1.63], "filled_percent": 100, "on_the_dopant_percent": 29}, {"shell": "p", "lies": "in the gap", "spin": "minority", "mean_eV": 1.96, "range_eV": [1.71, 2.23], "filled_percent": 53, "on_the_dopant_percent": 29}, {"shell": "p", "lies": "in the conduction band", "spin": "minority", "mean_eV": 2.18, "range_eV": [2.08, 2.34], "filled_percent": 1, "on_the_dopant_percent": 29}], "energies_looked_at_eV": [-1.2, 5.6]}, "LAK, a meta-GGA made for gaps and bonding": {"k_mesh": "6×6×6, through Γ", "spin": "It was started with a moment, and the array's moments are all parallel. An edge's level is the two spins' mean.", "outcome": "It gives no free carriers to the host's bands. The Fermi level lies in a partly filled band of the dopant's own making.", "moment_bohr_magnetons": {"cell": 2.0, "in_the_dopant's_sphere": 0.43, "in_its_neighbours'": 0.41}, "undoped_gap_eV": 2.134, "gap_change_eV": 0.126, "conduction_edge": {"shift_eV": 0.027, "weight_kept_percent": 97, "on_the_dopant_percent": 1.8, "split_in_the_minority_spin_between": [{"shift_eV": -0.047, "weight_percent": 32}, {"shift_eV": 0.078, "weight_percent": 65}], "minority_spin_over_majority_eV": 0.02}, "valence_edge": {"shift_eV": -0.099, "weight_kept_percent": 87, "on_the_dopant_percent": 0.5, "split_in_the_majority_spin_between": [{"shift_eV": -0.109, "weight_percent": 87}, {"shift_eV": 1.464, "weight_percent": 10}], "minority_spin_over_majority_eV": 0.019}, "valence_band_at_the_level_that_one_hole_for_each_dopant_would_reach": {"slope_over_the_undoped_band's": 0.87, "at_each_pair_of_k_points": [0.87, 0.87, 0.87, 0.86], "with_only_the_seven_nearest_put_down_to_the_array": 0.87, "with_the_array's_own_slowing": 0.77, "weight_kept_percent": 83, "on_the_dopant_percent": 0.5, "mostly_in_its_shell": "p", "on_the_replaced_atom_when_undoped_percent": 1.1}, "scattering_potential_for_holes_eV_ang3": 23.0, "impurity_bands_in_the_gap": [{"spin": "majority", "mean_eV": 1.32, "range_eV": [0.98, 1.56], "filled_percent": 100, "on_the_dopant_percent": 29, "on_its_neighbours_percent": 28, "can_hold_electrons": 3}, {"spin": "minority", "mean_eV": 1.89, "range_eV": [1.77, 2.19], "filled_percent": 89, "on_the_dopant_percent": 28, "on_its_neighbours_percent": 32, "can_hold_electrons": 1}, {"spin": "minority", "mean_eV": 2.18, "range_eV": [2.04, 2.31], "filled_percent": 6, "on_the_dopant_percent": 28, "on_its_neighbours_percent": 31, "can_hold_electrons": 2}], "dopant's_own_levels": [{"shell": "p", "lies": "in the gap", "spin": "majority", "mean_eV": 1.31, "range_eV": [0.98, 1.56], "filled_percent": 100, "on_the_dopant_percent": 29}, {"shell": "p", "lies": "in the gap", "spin": "minority", "mean_eV": 2.02, "range_eV": [1.77, 2.31], "filled_percent": 51, "on_the_dopant_percent": 28}, {"shell": "p", "lies": "in the gap", "spin": "minority", "mean_eV": 2.21, "range_eV": [2.12, 2.35], "filled_percent": 1, "on_the_dopant_percent": 28}], "energies_looked_at_eV": [-1.2, 5.8]}, "no_result": {"HSE06": "It wasn't run in this cell."}, "agreement": "The methods agree on the number of free carriers. At the undoped lattice the gap widens in r²SCAN, TASK and LAK."}, "run_times": ["PBEsol relaxation of a doped cell in VASP, 6 runs (64 atoms): 111 to 186 s each on 8 vCPUs (AMD EPYC, Intel Xeon).", "r²SCAN relaxation of a doped cell in VASP (64 atoms): 312 s on 16 vCPUs (AMD EPYC).", "r²SCAN relaxation of a doped cell in VASP, 2 runs (64 to 128 atoms): 1,015 to 1,807 s each on 32 vCPUs (AMD EPYC).", "r²SCAN stress of the doped cell in VASP (128 atoms): 3,803 s on 32 vCPUs (AMD EPYC).", "r²SCAN stress of the undoped cell in VASP (128 atoms): 2,043 s on 32 vCPUs (AMD EPYC).", "r²SCAN bands of the doped cell in VASP (128 atoms): 2,740 s on 32 vCPUs (Intel Xeon).", "r²SCAN bands of the undoped cell in VASP (128 atoms): 2,183 s on 32 vCPUs (AMD EPYC).", "TASK bands of the doped cell in VASP (128 atoms): 3,948 s on 32 vCPUs (Intel Xeon).", "TASK bands of the undoped cell in VASP (128 atoms): 1,496 s on 32 vCPUs (Intel Xeon).", "LAK bands of the doped cell in VASP (128 atoms): 2,883 s on 32 vCPUs (AMD EPYC).", "LAK bands of the undoped cell in VASP (128 atoms): 1,936 s on 32 vCPUs (AMD EPYC)."]}